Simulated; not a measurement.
{"film": "amorphous Y₂Si₂O₇", "guest": "Rb", "method": "Plane-wave PAW DFT in our DFT code, at Γ, in fixed periodic cells with one added atom of the guest. Many starts were proposed by a learned potential, and r²SCAN found every structure here, with a cutoff of 330 eV, coarse grids and a held total spin. Energies are single points at those structures, with a free spin and the program's search for lower electronic states, in r²SCAN, r²SCAN+rVV10 and PBEsol at 570 eV, and in HSE06 and DD-PBE0 at 510 eV. (The cutoffs are smooth, and the program's warnings quote their upper ends, 10% higher.) Another method may prefer another site, spin or path than r²SCAN's. DD-PBE0 is PBE0 with 1/ε∞ of exact exchange, here 0.32. A full shell with a wide gap was tested for a magnetic state only in r²SCAN. There is no spin–orbit coupling, and no thermal or zero-point term. A cell's highest filled and lowest empty Kohn–Sham levels are given where they lie at the guest, shifted for its images, which can put them outside the gap.", "cells": "The film is modelled by 5 periodic cells, with no surface, which were chosen from 8 for a low energy and a wide gap. They were quenched from the melt, with springs to keep hot anions from pairing: 5 by the learned potential NEP89, under 1 GPa, at a median of about 9 K/ps. The learned potential PET-MAD-S 1.6 then annealed each briefly and kept whichever of 210 or more local disturbances lowered it, and r²SCAN+rVV10 relaxed it to zero stress. This record uses 2 of them.", "check_against_measurements": "We found no measured energy of solution or charge level to check these against. Ten ions' bonds in silica, two silicate glasses and As₂Se₃ were a mean of 3.7% from those in X-ray absorption, and mostly too long, which missed our mark of 3%. The measured ions have compensating charges nearby, which these lack, and six are in a glass of another composition.", "known_errors": "Cells scatter by a median 0.14 eV, and in 10 trials another seed's first search moved the stablest energy by a mean of 0.15 eV (each about 6% of a typical one), and at worst by 0.65 eV. In cells four times as large, 9 energies at charge +1 moved by a mean of 0.02 eV (about 1%), 16 at +2 by 0.10 eV (2%), and 10 at higher charges by 0.25 eV (5%), and at worst by 0.53 eV. About a tenth of charged sites have a potential that is centred away from the guest, and can be further off. VASP's r²SCAN, at the same structures, differed from 21 energies of solution by a mean of 0.04 eV (1.5%). A search twice as hard found a site over 0.1 eV lower for 16 of 81 charges, and ended that much higher for 3. Real films have rarer and deeper sites, and other defects, than a few small cells do, and their density may differ.", "film_alone": {"atoms_in_a_cell": {"O": 70, "Si": 20, "Y": 20}, "density_g_per_cm3": 4.04, "r²SCAN_permittivity_at_Γ_as_a_median_of_three_cells": {"static": 10.99, "optical": 3.09}, "gap_at_Γ_eV": {"r²SCAN": 4.9, "r²SCAN+rVV10": 4.79, "PBEsol": 4.26, "HSE06": 6.02, "DD-PBE0": 7.46}}, "definitions": "An energy of solution is that of moving one atom from its own crystal (bcc Rb, relaxed in each semilocal method on a dense mesh), or from the vacuum, to the lowest site found in a cell. Any electrons go to or from the middle of that method's gap. A real contact sets another Fermi level, and each eV higher adds the charge × 1 eV, so a negative energy needn't mean that the metal dissolves. A charge is the whole cell's, and needn't be the guest's oxidation state. Its images are corrected by Kumagai and Oba's scheme. Charges from 0 to +1 were tried. A learned potential relaxed over 100 starts in a cell, in its voids and its bonds, and at each charge r²SCAN relaxed the lowest few and some others. The guest replaces no atom, so a slow reaction with the film could end lower. A charge has values only if r²SCAN leaves no loose electron, hole or spin in the film in at least half of the cells, though the film's own bonds may take up or give a pair of electrons. A level under 0 or over the gap lies in a band. Two of the film's atoms count as bonded up to 0.33 Å over their covalent radii's sum, unless both are Si, Ge, B or P and they share two or more N, O or C neighbours. A bond is listed as broken or made only if their distance also changes by over 0.5 Å, and a metal's contacts with metals, Si or Ge aren't listed.", "stablest_charge_at_mid-gap": {"r²SCAN": "+1", "r²SCAN+rVV10": "+1", "PBEsol": "+1", "HSE06": "+1", "DD-PBE0": "+1"}, "its_mean_energy_of_solution_eV": {"from_its_crystal": {"r²SCAN": -1.74, "r²SCAN+rVV10": -2.11, "PBEsol": -1.67}, "from_the_free_atom": {"r²SCAN": -2.48, "r²SCAN+rVV10": -2.93, "PBEsol": -2.5, "HSE06": -2.32, "DD-PBE0": -2.5}}, "references'_moments_μB": {"the_free_atom": 1.0}, "methods_agree_on": {"the_sign_from_its_crystal": true, "the_sign_from_the_free_atom": true}, "by_charge": {"+1": {"mean_from_its_crystal_eV": {"r²SCAN": -1.74, "r²SCAN+rVV10": -2.11, "PBEsol": -1.67}, "mean_from_the_free_atom_eV": {"r²SCAN": -2.48, "r²SCAN+rVV10": -2.93, "PBEsol": -2.5, "HSE06": -2.32, "DD-PBE0": -2.5}, "r²SCAN_lowest_sites": {"cell 1": {"from_its_crystal_eV": -1.97, "charge_correction_in_that_eV": 0.2, "film's_bonds_changed": "none", "neighbours_Å": "O 2.56, O 2.83, O 2.92, O 3.00, O 3.03, O 3.05, O 3.07, O 3.08, Si 3.08, O 3.24, O 3.35", "guest's_Bader_charge_e": 0.85, "cell's_moment_μB": 0, "atoms_within_3.6_Å_of_the_guest_xyz": "O -1.68 1.93 -0.08; O 1.37 -0.89 -2.31; O 0.74 1.83 -2.16; O -1.37 -1.65 2.09; O 0.97 -2.56 1.30; O 2.63 1.35 0.73; O -1.61 0.24 -2.61; O 0.77 -0.32 2.96; Si 0.18 -1.77 2.52; O 0.60 2.97 1.16; O -2.96 -1.33 -0.84; O -1.92 1.28 2.46; Y 2.91 0.58 -1.82; Si -2.33 2.33 1.30; Si -2.46 -1.08 -2.34"}, "cell 2": {"from_its_crystal_eV": -1.51, "charge_correction_in_that_eV": 0.17, "film's_bonds_changed": {"broken": {"Y–O": 9}, "made": {"Y–O": 10, "Si–O": 1}}, "neighbours_Å": "O 2.82, O 2.85, O 2.85, O 2.88, O 2.97, O 3.01, O 3.09, O 3.13, O 3.18", "guest's_Bader_charge_e": 0.87, "cell's_moment_μB": 0, "atoms_within_3.6_Å_of_the_guest_xyz": "O -0.16 2.29 -1.64; O -0.41 -2.34 -1.57; O 0.44 -0.81 2.70; O 0.91 0.06 -2.73; O -2.38 1.17 1.34; O 1.83 -2.39 -0.07; O 1.37 2.72 0.54; O 2.85 -0.18 1.28; O -2.91 -1.25 0.28; Si 2.04 -0.51 2.65; Si 0.09 1.50 -3.07; Si -3.40 0.28 0.41; Si 0.73 -3.28 -0.89; Y -1.28 0.60 3.27; Si 0.63 3.44 -0.74"}}}}, "charges_with_no_value": {"0": "In r²SCAN an electron lies in the film, away from the guest, in most or all of the cells."}, "run_times": ["the guest's starting places, by geometry alone, 2 runs: 13 to 16 s each on 4 vCPUs (AMD EPYC 9755).", "relaxations with a learned potential, and not DFT, 8 runs (111 atoms): 4 to 23 s each on one shared H100.", "relaxations at each charge, in r²SCAN at the searches' cutoff, in our DFT code, 2 runs (111 atoms): 44 to 54 s each on one H100.", "single points in r²SCAN, then r²SCAN+rVV10, then PBEsol, with the search for lower states, in our DFT code, 4 runs (110 to 111 atoms): 135 to 163 s each on 8 vCPUs (AMD EPYC 9755, Intel Xeon).", "single points in HSE06, then DD-PBE0, with the search for lower states, in our DFT code, 2 runs (110 atoms): 15 to 20 s each on one H200.", "single points in HSE06, then DD-PBE0, with the search for lower states, in our DFT code, 2 runs (111 atoms): 17 to 18 s each on one H100.", "relaxations of the film with the guest taken out, in r²SCAN at the searches' cutoff, in our DFT code, 2 runs (110 atoms): 59 to 85 s each on 4 vCPUs (AMD EPYC 9755).", "relaxations at each charge, in r²SCAN at the searches' cutoff, in our DFT code: 2 s on 4 vCPUs (AMD EPYC 9755).", "single points in r²SCAN, with the search for lower states, in our DFT code (110 atoms): 87 s on 8 vCPUs (AMD EPYC 9755).", "the free atom in r²SCAN, in our DFT code (1 atoms): 24 s on 8 vCPUs (AMD EPYC).", "the free atom in r²SCAN+rVV10, in our DFT code (1 atoms): 31 s on 8 vCPUs (AMD EPYC).", "the free atom in PBEsol, in our DFT code (1 atoms): 10 s on 8 vCPUs (AMD EPYC).", "the free atom in HSE06, in our DFT code (1 atoms): 27 s on 8 vCPUs (AMD EPYC).", "the free atom in DD-PBE0, in our DFT code (1 atoms): 52 s on 8 vCPUs (AMD EPYC 9755).", "the guest's own crystal, relaxed in r²SCAN, in our DFT code (1 atoms): 12 s on 8 vCPUs (AMD EPYC).", "the guest's own crystal, relaxed in r²SCAN+rVV10, in our DFT code (1 atoms): 15 s on 8 vCPUs (AMD EPYC).", "the guest's own crystal, relaxed in PBEsol, in our DFT code (1 atoms): 9 s on 8 vCPUs (AMD EPYC)."]}